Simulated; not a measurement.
{"material": "amorphous Sn₅₁Zn₂₂W₂₀Ga₇ oxide", "nominal_atomic_percent": {"Ga": 2.38, "O": 66.04, "Sn": 17.32, "W": 6.79, "Zn": 7.47}, "how_its_cells_were_made": "The learned potential PET-MAD-S 1.6 cooled 6 melts of about 100 atoms (starting temperature 3000 to 3600 K) at 66 to 80 K/ps, with its pressure corrected to DFT's, to 45% of their starting temperature, and then to 300 K in a few ps. VASP, in r²SCAN+rVV10 without spin, then relaxed each glass's atoms and volume at 0 K. Springs kept the hot anions from pairing. So fast a quench leaves more disorder than a real glass has, and the composition may really crystallise or unmix.", "cells": 6, "density": {"method": "The volume that VASP's r²SCAN+rVV10 gave after the learned potential's quench.", "known_error": "It was 4% from the measured density (root mean square) in 45 oxide glasses and dense films.", "g_per_cm3": 6.39}, "thermal_conductivity": {"method": "Calculated by the harmonic theory of Allen and Feldman, in r²SCAN+rVV10 without spin, by our plane-wave PAW DFT code. That relaxed each cell's atoms again at its volume, to 0.003 eV/Å, and found its force constants by perturbation theory, at 500 eV and Γ. They were interpolated to 4×4×4 wavevectors, with the long-ranged forces of the Born charges. A mode's diffusivity sums its couplings to the others by the heat flux, and we gave that sum's delta function a Gaussian's standard deviation of 1 to 1.1 meV, which is four spacings of the lower half of the modes. The modes have Bose–Einstein statistics, and the structure is frozen at every temperature. Anharmonicity, the long free paths of sound waves, any electrons' heat and a film's interfaces are left out.", "known_error": "It usually reads low, and it failed its check on films. For about 55 bulk oxide glasses at room temperature, it gave a median 0.8 of the measured value, and 0.65 to 1.1 for eight in ten. About a quarter of those were measured as diffusivities, which we multiplied by our own heat capacities. For 19 oxide and nitride films the median was 0.8 too, but that range was 0.5 to 1.6, and it predicted the changes between one laboratory's films no better than assuming none. In–Zn and In–Ga–Zn oxides read 0.45 to 0.75, and no oxide of Hf or Zr could be checked. Other temperatures are nearly unchecked, and the cold values can be much lower still, as Si₃N₄'s was at 100 K.", "numerical_tests": "In tests on three to fourteen oxide cells each, other k-points, a higher cutoff or HSE06 moved the value at 300 K by under 2%. Twice the atoms moved Al₂O₃'s by 2%, and SiO₂'s by −1 ± 8%. VASP's force constants, with our own sum, agreed within 3% in two cells.", "at_300_k_w_per_m_k": 0.695, "its_standard_error_over_the_cells": 0.02, "by_cell_at_300_k_w_per_m_k": {"1": 0.736, "2": 0.667, "3": 0.612, "4": 0.697, "5": 0.709, "6": 0.746}, "thermal_diffusivity_at_300_k_mm2_per_s": 0.291, "by_temperature_w_per_m_k": {"100 K": 0.389, "150 K": 0.511, "200 K": 0.594, "250 K": 0.653, "300 K": 0.695, "400 K": 0.747, "500 K": 0.777, "600 K": 0.795}}, "minimum_thermal_conductivity": {"method": "Cahill and Pohl's formula, for comparison, with the speeds of sound from Voigt's averages of VASP's r²SCAN+rVV10 elastic constants. For those a learned potential proposed how the ions follow a strain.", "known_error": "For about 75 oxides and nitrides, the value at 300 K was a median 1.0 times the measured one, and 0.7 to 1.6 for eight in ten. Such cells' Young's moduli average about a fifth under the measured ones, so the speeds are probably a tenth low.", "longitudinal_and_transverse_speeds_km_per_s": [4.64, 2.44], "at_300_k_w_per_m_k": 0.87, "at_high_temperature_w_per_m_k": 0.96}, "thermodynamics": {"method": "Our harmonic sums over the same r²SCAN+rVV10 modes of our DFT code, at constant volume.", "known_error": "They weren't checked against measurements. They leave out anharmonicity, expansion, the glass transition and the configurational entropy.", "heat_capacity_j_per_g_k": {"100 K": 0.164, "150 K": 0.239, "200 K": 0.297, "250 K": 0.34, "300 K": 0.373, "400 K": 0.415, "500 K": 0.44, "600 K": 0.456}, "vibrational_entropy_at_300_k_j_per_k_and_mole_of_atoms": 20.6, "zero_point_energy_mev_per_atom": 69.2}, "vibrations": {"method": "Our sums over the same harmonic r²SCAN+rVV10 modes and Allen–Feldman diffusivities of our DFT code, with the cells pooled. A participation ratio is 1 where all atoms share a mode's energy equally.", "known_error": "They weren't checked against measurements. In four cells of various glasses, VASP's wavenumbers agreed within about 5 cm⁻¹ (root mean square). So small a cell describes the lowest band poorly, and overstates a localised mode's participation ratio.", "columns": ["per cent of the modes", "their mean diffusivity in mm²/s", "per cent of the conductivity at 300 K", "their mean participation ratio at Γ", "per cent of the infrared intensity at Γ, by the Born charges of every cell"], "by_wavenumber_per_cm": {"0 to 100": [10.6, 0.498, 24.0, 0.25, 1.4], "100 to 200": [19.8, 0.358, 31.0, 0.35, 5.6], "200 to 300": [16.8, 0.272, 18.6, 0.39, 12.2], "300 to 400": [12.5, 0.199, 9.1, 0.3, 14.1], "400 to 500": [11.3, 0.191, 6.8, 0.23, 14.7], "500 to 600": [9.0, 0.191, 4.6, 0.19, 16.7], "600 to 700": [7.8, 0.183, 3.1, 0.15, 13.9], "700 to 800": [6.5, 0.176, 2.0, 0.13, 11.1], "800 to 900": [3.3, 0.151, 0.7, 0.1, 7.1], "900 to 1000": [2.3, 0.044, 0.1, 0.04, 3.1], "1000 to 1100": [0.2, 0.003, 0.0, 0.03, 0.1]}}, "dielectric_response": {"method": "Perturbation theory in r²SCAN+rVV10 by our DFT code, on a shifted 2×2×2 mesh, with the ions' part from the harmonic modes at Γ. One soft mode can dominate that part in a cell, so these are medians over every cell.", "known_error": "These weren't themselves checked against measurements. In 356 oxide cells both constants were a median 2% above those of a method in VASP, whose static constant erred by about 25% against measured oxides. That one was 1.6 to 1.8 times too high for five of nine films with much La or Zr, and only 0.4 to 0.6 of the four highest measured constants, those of Nb₂O₅, SrTa₂O₆, LaLuO₃ and a bismuth borate.", "electronic_dielectric_constant": 4.08, "static_dielectric_constant": 15.2, "mean_born_charges_e": {"Ga": 3.27, "O": -2.03, "Sn": 4.2, "W": 5.44, "Zn": 2.27}}, "run_times": ["r²SCAN+rVV10 relaxation, perturbation theory with a field and Allen–Feldman sums in our DFT code, 6 runs (98 to 103 atoms): 575 to 725 s each on 16 vCPUs (AMD EPYC)."]}